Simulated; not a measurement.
{"formula": "Rh5BeGa4", "space_group": "P4/mmm", "property": "Bader charges", "method": {"name": "r²SCAN, with Bader's analysis of the density", "program": "our DFT code", "known_error": "In our tests on over 100 crystals, our DFT code's and VASP's mean charges of an element differed by 0.01 e in the median, and by about 0.3 e at most, in perchlorates, where our DFT code's match a calculation with all the electrons."}, "notes": ["Sites are numbered by element in the order of the structure's list, and are given only where an element's atoms differ by 0.05 e or more.", "A Bader charge is not an oxidation state: in a salt it's usually smaller, and in an alloy it also counts how the atoms share the space.", "Our own script averages the atoms' charges, and gives any maximum of the density on a bond between two like atoms of a non-metal or metalloid to those atoms.", "Electrons between the atoms, as in an electride, count as an atom's unless the density has a maximum there."], "values": {"mean_charges_e": {"Rh": -0.85, "Be": 1.51, "Ga": 0.69}, "charges_of_unlike_sites_e": {"Rh1": -0.68, "Rh2": -0.67, "Rh3": -1.11}, "mean_basin_volumes_Å3": {"Rh": 16.9, "Be": 2.6, "Ga": 10.5}}, "structure": {"cell": {"a": 2.959, "c": 14.787}, "sites": [["Rh", "1a", 0, 0, 0], ["Rh", "2g", 0, 0, 0.2043], ["Rh", "2g", 0, 0, 0.4081], ["Be", "1d", 0.5, 0.5, 0.5], ["Ga", "2h", 0.5, 0.5, 0.1034], ["Ga", "2h", 0.5, 0.5, 0.3111]], "relaxed_in": "r²SCAN", "starting_structure": "a calculated one from the Open Quantum Materials Database"}, "ground_state": {"method": "r²SCAN", "program": "our DFT code", "energy_above_hull_meV_per_atom": 11, "magnetic_order": "none"}, "run_times": {"this_property": ["Our DFT code, r²SCAN single point with Bader charges (10 atoms, 676 k-points): 24 s on 4 vCPUs (Intel Xeon)."]}}